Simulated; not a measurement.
{"fragment": "CF4", "formula": "CF4", "face": "Ir(111)", "about": "Part of a network of reactions for the thermal atomic layer deposition of Ir on itself. The slab was cut from the crystal at rev-vdW-DF2's lattice (a = 3.859 Å), and is 11.1 Å thick, with its lowest 67% of atoms held. In rev-vdW-DF2's tests of this slab with Cl, CO and an adatom, a finer k-mesh than the energies' moved an energy of adsorption by up to 0.02 eV (1.0%), a wider cell (where the site was the same) by 0.05 eV (2.3%), and more held layers by 0.06 eV (2.9%), where the percentages are of those energies' mean size.", "method": "Plane-wave PAW DFT. rev-vdW-DF2 made the structures and vibrations, from starts that learned potentials proposed, and r²SCAN+rVV10, optB88-vdW and RPBE are single points on those structures. optB88-vdW is close kin to rev-vdW-DF2, so their agreement shows little, and RPBE has no dispersion, so it binds large fragments too weakly. A star marks what is adsorbed. Each fragment is alone in its cell on a clean face, where a film that grows is crowded and rough. Energies are electronic, with no zero-point energy unless they say so. The slab is Ir96, with its lowest 64 atoms held, in a cell of 1.03 nm² by 30 Å, with a dipole correction. Its k-mesh is 2×2 shifted for structures and 3×3 shifted for energies, which are extrapolated from a Gaussian smearing of 0.2 eV. Each energy had a search for lower electronic states. rev-vdW-DF2's also tested for a magnet, and the other methods have spin only where it found one. Free molecules and solids were relaxed in rev-vdW-DF2 too, in cells and meshes of their own, and each method has one cutoff for them and the slab. Atoms count as bonded within 1.22 times the sum of their covalent radii plus 0.1 Å, and hollows of different stacking aren't told apart. Wavenumbers are with the slab held still, so by the reduced mass the stretch of a bond to one of its atoms is too low, by up to about half where that atom is much the lighter.", "search": "The learned potential PET-MAD relaxed 112 starts, which were made by docking it at random sites. It then tried 96 changes to the lowest. Another learned potential relaxed 144 more starts. DFT relaxed 5 of the proposed structures.", "known_errors": ["Against 9 binding energies of H, O and small molecules on Ru, Rh and Ir, derived from measurements, the mean absolute error was 0.33 eV (29% of the mean size) in rev-vdW-DF2, 0.49 (43%) in r²SCAN+rVV10, 0.33 (29%) in optB88-vdW and 0.29 (25%) in RPBE. In rev-vdW-DF2, all of them were too strong. RPBE's error is mostly that of NH₃ and two alkanes, which it binds too weakly or not at all. In rev-vdW-DF2, 7 differences between them of over 0.2 eV (0.61 on average) were 25% off, and 100% had the right sign. So rev-vdW-DF2 missed our pass mark (0.2 eV and 25%, with differences under 50% off and 85% right in sign). Trends between faces are barely tested. No measured case had a halogen, a precursor or a large ligand, or was on Mo or a compound.", "A random 75 early fragments were searched again, about three times as hard and from another seed. In rev-vdW-DF2 that found a state over 0.1 eV lower (3% of a mean formation energy) in 6 of them, by at most 0.8 eV. The larger ones among them had had about 50 to 65 starts on PET-MAD, where later ones have 112."], "first_starts_that_became_something_else_on_PET-MAD": {"CF2* + 2 F*": 1}, "adsorption_energy_eV": {"reaction": "CF4(g) → CF4*", "rev-vdW-DF2": -0.16, "r²SCAN+rVV10": -0.25, "optB88-vdW": -0.23, "RPBE": 0.09, "range": "0.34 eV, 186% of their mean size (0.09 eV without RPBE)", "signs": "differ, but only by RPBE's"}, "formation_energy_eV": {"reaction": "4 HF(g) + CH4(g) → CF4* + 4 H2(g)", "rev-vdW-DF2": 2.35, "r²SCAN+rVV10": 2.28, "optB88-vdW": 2.23, "RPBE": 3.06, "range": "0.83 eV, 33% of their mean size (0.12 eV without RPBE)", "signs": "agree"}, "desorption": {"about": "Whole, by detailed balance with an ideal gas, assuming that every collision sticks with no barrier, on 15 sites a nm². It may react sooner. The adsorbate's atoms vibrate harmonically on a rigid slab, with imaginary modes and those under 50 cm⁻¹ raised to that, which understates the entropy of what is loosely bound.", "°C": [200, 300, 400], "rev-vdW-DF2_zero_point_change_on_adsorbing_eV": 0.02, "free_energy_of_adsorption_at_10_Pa_eV": {"rev-vdW-DF2": [0.89, 1.09, 1.29], "r²SCAN+rVV10": [0.79, 1.0, 1.2], "optB88-vdW": [0.82, 1.02, 1.22]}, "log10_rate_constant_per_s": {"rev-vdW-DF2": [13.4, 13.5, 13.5], "r²SCAN+rVV10": [12.4, 12.7, 12.8], "optB88-vdW": [12.6, 12.8, 13.0], "range": [1.0, 0.8, 0.7]}, "unbound_at_this_structure_or_too_weakly_bound_for_a_rate_in": ["RPBE"]}, "in_rev-vdW-DF2": {"bonded": "no bond to the slab", "bonds_to_the_slab_Å": "none, and the nearest contact is 3.52 Å", "own_bonds_Å": {"F1–C2": 1.34, "C2–F3": 1.34, "C2–F4": 1.34, "C2–F5": 1.33}, "bader_charge_e": -0.04, "bader_charges_e": {"F1": -0.63, "C2": 2.46, "F3": -0.63, "F4": -0.63, "F5": -0.61}, "work_function_eV": {"clean": 5.75, "with_it": 5.68}, "largest_move_of_a_slab_atom_Å": 0.0, "wavenumbers_cm-1": "11 13 15 34 36 39 411 411 596 597 597 864 1169 1169 1189", "structure_Å": "F1 0.00 0.00 3.51; C2 -0.04 -1.26 3.96; F3 -1.14 -1.86 3.51; F4 1.04 -1.92 3.53; F5 -0.04 -1.25 5.30"}, "run_times": ["a search for a fragment's poses with the learned potential PET-MAD (101 atoms): 655 s on 16 vCPUs (Intel Xeon).", "relaxations with a learned potential, and not DFT (101 atoms): 20 s on one shared H100.", "rev-vdW-DF2 relaxation of a slab, 6 runs (96 to 101 atoms): 58 to 1,328 s each on 16 vCPUs (AMD EPYC, Intel Xeon).", "rev-vdW-DF2 single point on a slab, with a search for lower electronic states, 3 runs (96 to 101 atoms): 37 to 701 s each on 16 vCPUs (AMD EPYC).", "r²SCAN+rVV10 single point on a slab, with a search for lower electronic states, 2 runs (96 to 101 atoms): 244 to 276 s each on 16 vCPUs (AMD EPYC).", "optB88-vdW single point on a slab, with a search for lower electronic states, 2 runs (96 to 101 atoms): 70 to 238 s each on 16 vCPUs (AMD EPYC, Intel Xeon).", "RPBE single point on a slab, with a search for lower electronic states, 2 runs (96 to 101 atoms): 52 to 60 s each on 16 vCPUs (AMD EPYC).", "rev-vdW-DF2 force constants of an adsorbate by finite differences in the DFT code (101 atoms): 1,121 s on 16 vCPUs (Intel Xeon)."]}